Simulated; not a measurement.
{"formula": "MnCr(PO4)2", "space_group": "P1", "property": "relaxed structure and formation energy", "method": {"name": "r²SCAN+U (U = 1.7 eV on Mn and 1 eV on Cr)", "program": "dft", "known_error": "On oxides and halides with a U in our tests, it missed measured formation enthalpies by 0.03 eV per atom and volumes by 1% on average. Its competing phases and elements may have used any of our builds. Put on one zero, their energies agreed within 0.13 meV per atom in nine of ten, but about one magnetic run in fifty ended in another state."}, "notes": ["A learned potential took the relaxation's first steps, and DFT finished it. No distortion of lower symmetry was looked for, except any that an order of spins or orbitals brings, so the crystal may be unstable against one.", "The hull is built from a list of measured and predicted phases of these elements, in the same method. Most of those were relaxed by a learned potential and then loosely by DFT, which in a few left the potential's cell as it was.", "The energies of the metals with a U, and of O₂, F₂ and Cl₂, each have a shift that is fitted to measured formation enthalpies.", "A label such as Mn1 counts that element's sites, in the structure's order.", "The formation energy is relative to Mn's fitted energy, Cr's fitted energy, black P (measured enthalpies usually start from red P or else from white P, which lies higher) and O₂'s fitted energy.", "Its gap is called direct or indirect in the zone of the magnetic cell, which is twice as large as the crystal's primitive cell and folds its bands.", "In our tests on oxides, the gap in r²SCAN with a U missed measured ones by 0.5 eV on average, and was about as often too wide as too narrow.", "r²SCAN+U can choose the wrong magnetic order, or give one to a crystal that really has none.", "With a U, an order of the d orbitals can distort a crystal far more than it really does."], "caution": "Some of these results are doubtful; see the notes after them.", "structure": {"cell": {"a": 8.191, "b": 8.252, "c": 8.415, "alpha": 61.4, "beta": 62.13, "gamma": 62.13}, "sites": [["Mn", "1a", 0, 0, 0], ["Mn", "1a", 0.207, 0.215, 0.215], ["Mn", "1a", 0.4902, 0.5081, 0.5018], ["Cr", "1a", 0.3485, 0.3594, 0.36], ["Cr", "1a", 0.7061, 0.7172, 0.7204], ["Cr", "1a", 0.8475, 0.8628, 0.8583], ["P", "1a", 0.0973, 0.8116, 0.4099], ["P", "1a", 0.2996, 0.6099, 0.9108], ["P", "1a", 0.4006, 0.1125, 0.8062], ["P", "1a", 0.5992, 0.9058, 0.313], ["P", "1a", 0.8075, 0.3995, 0.1053], ["P", "1a", 0.8895, 0.3194, 0.6088], ["O", "1a", 0.0222, 0.843, 0.2634], ["O", "1a", 0.0928, 0.7722, 0.9291], ["O", "1a", 0.0974, 0.3068, 0.465], ["O", "1a", 0.1679, 0.9723, 0.3666], ["O", "1a", 0.2451, 0.0401, 0.8396], ["O", "1a", 0.261, 0.6071, 0.4236], ["O", "1a", 0.2798, 0.4518, 0.1164], ["O", "1a", 0.328, 0.5458, 0.7591], ["O", "1a", 0.3653, 0.1812, 0.9572], ["O", "1a", 0.4194, 0.2686, 0.6003], ["O", "1a", 0.4385, 0.112, 0.2978], ["O", "1a", 0.4571, 0.6787, 0.8769], ["O", "1a", 0.5257, 0.7519, 0.3451], ["O", "1a", 0.6018, 0.4102, 0.2504], ["O", "1a", 0.6069, 0.9534, 0.7895], ["O", "1a", 0.6632, 0.8633, 0.4732], ["O", "1a", 0.7396, 0.3699, 0.5208], ["O", "1a", 0.7524, 0.9271, 0.1089], ["O", "1a", 0.7914, 0.608, 0.9514], ["O", "1a", 0.837, 0.4683, 0.6933], ["O", "1a", 0.8642, 0.2426, 0.0275], ["O", "1a", 0.8987, 0.1111, 0.7564], ["O", "1a", 0.9474, 0.7917, 0.6155], ["O", "1a", 0.9601, 0.3629, 0.1823]], "relaxed_in": "r²SCAN+U (U = 1.7 eV on Mn and 1 eV on Cr)", "before_relaxation": {"source": "a calculated one from the Alexandria database", "space_group": "R3", "cell": {"a": 8.635, "c": 20.423}, "sites": [["Mn", "3a", 0, 0, 0], ["Mn", "3a", 0, 0, 0.2094], ["Mn", "3a", 0, 0, 0.5], ["Cr", "3a", 0, 0, 0.3548], ["Cr", "3a", 0, 0, 0.7126], ["Cr", "3a", 0, 0, 0.8554], ["P", "9b", 0.0005, 0.2968, 0.6053], ["P", "9b", 0.0003, 0.7008, 0.1047], ["O", "9b", 0.0088, 0.8347, 0.7819], ["O", "9b", 0.0122, 0.8002, 0.1672], ["O", "9b", 0.0132, 0.1796, 0.284], ["O", "9b", 0.0142, 0.2036, 0.6659], ["O", "9b", 0.1309, 0.4598, 0.2084], ["O", "9b", 0.1344, 0.6741, 0.7093], ["O", "9b", 0.1643, 0.6713, 0.0929], ["O", "9b", 0.1656, 0.4917, 0.5942]]}}, "values": {"formation_energy_eV_per_atom": -2.326, "energy_above_hull_meV_per_atom": 79, "band_gap_eV": 1.19, "gap_is_direct": true, "least_direct_gap_eV": 1.19, "density_g_per_cm3": 3.53, "volume_Å3_per_atom": 11.64, "magnetic_order": "antiferromagnetic", "kind_of_order_is_decided_in_this_method": true, "net_moment_μB_per_formula_unit": 0.0, "dimensions_of_bonding": 3, "is_polar": true, "nearest_neighbours_Å": {"P–O": 1.49, "Mn–O": 1.85, "Cr–O": 1.89}, "neighbours": {"Mn1, Mn2 and Mn3": "6 O at 1.85 to 2.26 Å [MnO₆ octahedron, uneven bonds, angles 73 to 107°]", "Cr1 and Cr3": "6 O at 1.97 to 2.12 Å [CrO₆ octahedron, angles 74 to 106°]", "Cr2": "6 O at 1.89 to 2.02 Å [CrO₆ octahedron, angles 77 to 100°]", "P1, P2, P3, P4, P5 and P6": "4 O at 1.49 to 1.59 Å", "O1, O4, O5, O8, O9, O13, O17, O21 and O24": "1 P at 1.49 to 1.52 Å and 1 Mn at 1.85 to 2.03 Å (P–O–Mn 146 to 155°)", "O2, O6, O7, O10, O11 and O18": "1 P at 1.57 to 1.59 Å, 1 Mn at 1.94 to 2.05 Å and 1 Cr at 2.06 to 2.12 Å", "O3, O14 and O22": "1 P at 1.54 to 1.56 Å, 1 Cr at 1.97 to 2.00 Å and 1 Mn at 2.19 to 2.26 Å", "O12, O16 and O20": "1 P at 1.50 Å and 1 Cr at 1.89 to 1.95 Å (P–O–Cr 148 to 156°)", "O15, O19 and O23": "1 P at 1.57 Å and 2 Cr at 1.99 to 2.08 Å"}, "shortest_distances_of_other_pairs_Å": {"Cr–Cr": 2.83, "Mn–Cr": 2.87}, "lowest_mixture_of_other_formulas": [{"formula": "CrPO4", "space_group": "Imma", "share_of_atoms": 0.5, "formation_energy_eV_per_atom": -2.47, "structure_is_from": "the Materials Project"}, {"formula": "MnPO4", "space_group": "P2_1/c", "share_of_atoms": 0.5, "formation_energy_eV_per_atom": -2.34, "structure_is_by_analogy": true}], "energy_above_that_mixture_meV_per_atom": 79}, "notes_on_the_results": {"notes": ["The crystal's relaxation began in space group R3 with 36 atoms in the primitive cell, and didn't keep that symmetry.", "Through its 6 O, each Mn shares a face with 1 Cr, and corners with 6 P. Through its 6 O, Cr1 shares faces with 2 Mn, and corners with 6 P. Through its 6 O, Cr2 shares a face with 1 Cr, and corners with 6 P. Through its 6 O, Cr3 shares faces with 1 Mn and 1 Cr, and corners with 6 P. Through its 4 O, each P shares corners with 3 Mn and 3 Cr.", "Another structure of this formula, one from the Materials Project in space group P2_1/m, lies 53 meV per atom below the crystal. That structure has a formation energy of −2.379 eV per atom and 11.0 Å³ per atom, and is listed with 24 atoms in its primitive cell. On its own mesh of k-points, that structure's gap is 1.4 eV in r²SCAN+U (a full calculation may find another magnetic order, and a gap that differs by about 1 eV).", "Occupations of the d shells' natural orbitals, out of 1 for each spin, with U = 1 eV on Cr and 1.7 eV on Mn: Mn1, majority 0.99 × 3, 0.98, 0.40 and minority 0.22, 0.15, 0.09, 0.07, 0.06; Mn2, majority 0.99 × 3, 0.98, 0.39 and minority 0.22, 0.15, 0.09, 0.07, 0.06; Mn3, majority 0.99 × 3, 0.98, 0.40 and minority 0.23, 0.14, 0.09, 0.07, 0.06; Cr1, majority 0.98, 0.97 × 2, 0.28, 0.27 and minority 0.22, 0.20, 0.08 × 2, 0.06. Other sites are left out.", "The electrons with a U may settle in several states, and this is the lowest that a search found in this cell. The orbitals with a U have less symmetry than the starting structure, and the atoms were free to follow."]}, "run_times": {"relaxation_and_ground_state": ["The learned potential PET-OMat, first guess at the structure, which DFT may not use (36 atoms): 20 s on 4 vCPUs (AMD EPYC).", "r²SCAN+U single point (36 atoms, 3×3×3 k-mesh, spin-polarised): 35 s on 16 vCPUs (AMD EPYC).", "r²SCAN+U search for the lowest filling of the orbitals, 2 runs (36 atoms, spin-polarised, light settings): 5.5 min (8 k-points) and 47 min (9 k-points) on 4 vCPUs (Intel Xeon).", "r²SCAN+U search for the lowest filling of the orbitals (72 atoms, 4 k-points, spin-polarised, light settings): 25 s on 16 vCPUs (AMD EPYC).", "r²SCAN+U single point, 65 runs (spin-polarised): from 17 s (36 atoms, 3×3×3 k-mesh) to 3.7 min (36 atoms, 192 k-points) on 16 vCPUs, summing to 54 min.", "r²SCAN+U relaxation, 8 runs (spin-polarised): from 41 s (36 atoms, 48 k-points, 2 steps) to 6.8 min (36 atoms, 48 k-points, 11 steps) on 16 vCPUs, summing to 23 min.", "r²SCAN+U single point with band energies, 2 runs (72 atoms, 72 k-points, spin-polarised): 3.1 min (bands at 38 k-points) and 8.5 min (bands at 20 k-points) on 16 vCPUs.", "Together these used 27 vCPU-hours."]}}